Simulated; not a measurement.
{"formula": "BaSn2S3", "space_group": "Pm", "property": "orbital make-up of the electronic states", "method": {"name": "r²SCAN+rVV10, with Löwdin's projections of the states", "program": "our DFT code", "known_error": "In our tests on 61 crystals, our DFT code and VASP agreed within 0.05 eV on a centre and 1 point on a share nine times in ten, but another choice of orbitals often changes a share by 10 to 60% of itself, and typically moves a centre by 0.1 eV, or by 0.3 for an early metal's d and 0.7 for a metal's p."}, "notes": ["Our DFT code projects the states on free atoms' orbitals, made orthogonal by Löwdin's method, and our own script averages over energy, so counts and shares are approximate.", "A shell's centre is the mean energy of the middle 80% of its filled states, over all its element's atoms, and its marks are the means around their 10% and 90% points. Its count includes its share of the bonds, so a formally empty shell has one too.", "Energies are from the valence-band top, and states are counted down to −17 eV. A shell may have gaps between its marks, so its centre is a mean and needn't be a level. Weight in a distant band can pull a mark far out, and the centre too.", "The shares of the highest filled and the lowest empty state are means over any states that are degenerate with them. Those within 0.3 eV can differ, since a flatter band nearby can outweigh that state.", "The rest of the states lies in shells that aren't named, such as most elements' outer s, or in no orbital, as between the atoms. Most metals' empty p shells aren't projected on, so their neighbours' counts and shares take in part of that weight.", "The empty d shell of Ba is projected on for the shares, and not for the counts.", "The d shell of Ba is wide enough to take in part of the neighbours' states, so its weight in the filled states can be too high.", "These states are calculated without spin–orbit coupling, which would split Ba 5p and Sn 5p."], "caution": "The crystal's structure or ground state is in some doubt; see the notes after the results.", "values": {"filled_shells": {"Ba 5p": {"electrons_per_atom": 6.0, "centre_eV": -12.82, "lower_mark_eV": -13.8, "upper_mark_eV": -11.7}, "Sn 5s": {"electrons_per_atom": 1.8, "centre_eV": -5.89, "lower_mark_eV": -10.1, "upper_mark_eV": -1.0}, "Sn 5p": {"electrons_per_atom": 1.9, "centre_eV": null, "lower_mark_eV": null, "upper_mark_eV": -1.2}, "S 3p": {"electrons_per_atom": 4.9, "centre_eV": -2.79, "lower_mark_eV": -5.6, "upper_mark_eV": -1.3}}, "shares_within_0.3_eV_of_the_valence_band_top_percent": {"S 3p": 51, "Sn 5s": 25, "Sn 5p": 16, "Ba 5d": 4, "the rest": 4}, "shares_within_0.3_eV_of_the_conduction_band_bottom_percent": {"Sn 5p": 61, "S 3p": 10, "Sn 5s": 6, "Ba 5d": 6, "the rest": 17}, "shares_of_the_highest_filled_state_percent": {"S 3p": 52, "Sn 5s": 27, "Sn 5p": 13, "Ba 5d": 3, "the rest": 5}, "shares_of_the_lowest_empty_state_percent": {"Sn 5p": 61, "S 3p": 8, "Sn 5s": 7, "Ba 5d": 5, "the rest": 19}}, "structure": {"cell": {"a": 11.63, "b": 4.198, "c": 13.129, "beta": 90.43}, "sites": [["Ba", "1a", 0, 0, 0], ["Ba", "1a", -0.0002, 0, 0.6709], ["Ba", "1a", 0.0075, 0, 0.3323], ["Ba", "1a", 0.5071, 0, 0.4446], ["Sn", "1a", 0.5109, 0, 0.76], ["Sn", "1a", 0.4917, 0, 0.0986], ["Sn", "1b", 0.2387, 0.5, 0.6049], ["Sn", "1b", 0.2464, 0.5, 0.9254], ["Sn", "1b", 0.2487, 0.5, 0.254], ["Sn", "1b", 0.7201, 0.5, 0.8609], ["Sn", "1b", 0.7299, 0.5, 0.1899], ["Sn", "1b", 0.7385, 0.5, 0.5129], ["S", "1a", 0.2368, 0, 0.482], ["S", "1a", 0.2475, 0, 0.1278], ["S", "1a", 0.256, 0, 0.8001], ["S", "1a", 0.7211, 0, 0.6384], ["S", "1a", 0.7266, 0, 0.9836], ["S", "1a", 0.7379, 0, 0.3176], ["S", "1b", 0.4546, 0.5, 0.6308], ["S", "1b", 0.4553, 0.5, 0.9653], ["S", "1b", 0.4564, 0.5, 0.2767], ["S", "1b", 0.9365, 0.5, 0.8333], ["S", "1b", 0.9482, 0.5, 0.1666], ["S", "1b", 0.9497, 0.5, 0.5022]], "relaxed_in": "r²SCAN+rVV10", "starting_structure": "a calculated one from the Alexandria database"}, "ground_state": {"method": "r²SCAN+rVV10", "program": "our DFT code", "energy_above_hull_meV_per_atom": 53, "magnetic_order": "none"}, "notes_on_the_results": {"notes": ["Part of Sn 5p lies far down, among the s bands, which pull its lower mark down to −12.9 eV, and can pull its centre too, which comes out at −4.30 eV, so neither is given as a value.", "The highest energy at which Ba 5p holds most of the states is −12.49 eV, with no empty range between that and the next filled states.", "The remaining notes are on the crystal's structure and ground state.", "The crystal lies 53 meV per atom above another structure of this formula, a measured one (COD 2106925) in space group P2_1/m.", "At its size, the gap in r²SCAN+rVV10 is typically 20 to 40% too narrow, by our tests, and can be under half the real one."]}, "run_times": {"this_property": ["Our DFT code, r²SCAN+rVV10 single point with density of states, 2 runs (24 atoms, 63 k-points, 325-point k-mesh for the density of states): 2.4 to 2.7 min each on 16 vCPUs (AMD EPYC).", "Of these, the runs added for the analysis of the shells (methods run: r²SCAN+rVV10) used 39 vCPU-minutes.", "Of these, the runs added for the analysis of the band edges (methods run: r²SCAN+rVV10) used 43 vCPU-minutes.", "A calculation may also rest on runs that weren't added for it."]}}